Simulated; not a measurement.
{"material": "amorphous Si₂Ta₂O₉ on SiGe₃", "family": "amorphous insulators on silicon, germanium and other cubic channels", "design": {"channel": "SiGe3", "host": "Ta", "guest": "Si", "share": 0.5, "nitrogen": 0}, "what": "one periodic stack of amorphous Si₂Ta₂O₉ and SiGe₃(001), with two interfaces", "formula": "Ta20Ge64O106Si44", "method": "A stack is periodic, with two abrupt interfaces on SiGe₃(001), and has no native oxide, interlayer, hydrogen or fixed charge. The insulator has just enough extra anions to take the electrons of the faces' cut bonds. The channel is an unstrained, ordered cell of eight atoms, and not a random alloy. The insulator was melted and quenched between the faces by the learned potential PET-MAD, with every mass set to 25 u, under restraints that keep the channel whole, its back bonds free of anions, the anions apart and the film unpolarised. Then r²SCAN relaxed it for up to about eight steps at one k-point, with the channel's inner planes held, and lined up the two sides by the potentials at their atoms. The insulator's edges are medians over 6 cells of the glass alone, which PET-MAD quenched and r²SCAN relaxed. They are from PBE0 with 1/ε∞ of exact exchange, in one snapshot of PET-MAD's zero-point and 300 K vibrations. The channel's edges are HSE06's at r²SCAN's lattice, with the valence edge raised as spin–orbit coupling raises r²SCAN's. The code is our DFT code, but for the channel's lattice and spin–orbit shift and the glass's ε∞, which are VASP's.", "check_against_measurements": {"summary": "This method failed its check, against internal photoemission from one group on 12 channels and photoemission from seven groups on silicon. Between channels, a change in the insulator's conduction edge over the channel's valence edge was 0.68 eV off (root mean square), where 0.5 was allowed and predicting no change gives 0.70. A change of insulator was 0.69 eV off for electrons, against 0.64, and 0.87 for holes, against 0.92. Without silica, both were about twice as far off as predicting no change. Against internal photoemission, the conduction edges of insulators other than silica lay 0.5 eV too low on silicon, on average, and 0.5 eV too high on germanium. Barriers for holes were 0.7 eV too high on average, and Al₂O₃'s and HfO₂'s on silicon 0.9 to 2.3 eV too high. Nine of the alloy channels weren't compared, SiGe among them. The channel's gap, which the barrier for electrons subtracts, is unchecked, as are the density, the permittivity and the bonds.", "properties": {}}, "caveats": ["The potential feels no long-range field, and it sets where the ions near the interface end up, and so the interface's dipole. Melting eight pairs again in r²SCAN moved their mean barriers by up to 0.7 eV, and the standard errors leave that out.", "A stack has a gap if r²SCAN gives it over 0.3 eV at its one k-point. The others are averaged in, and the mean is unsound if they are the majority.", "By our own rule, a cell is partly crystallised if its cations' strongest Bragg peak is over half a perfect crystal's. Glassy ones have 0.15 to 0.4 of it, and some lie between.", "The hybrid's gaps of these glasses can miss those of real films by about 2 eV either way. Silica's is 9.9 eV against a measured 8.9 (Afanas'ev and Stesmans, 2000)."], "this_stack": {"electron_barrier_ev": 1.577, "hole_barrier_ev": 4.363, "r2scan_gap_at_one_k_point_ev": 1.151}, "mean_of_all_stacks": {"electron_barrier_ev": 1.589, "hole_barrier_ev": 4.35, "percent_with_a_gap": 100.0}, "partly_crystallised": false, "strongest_bragg_peak_of_the_cations": 0.174, "mean_atom_of_the_channel_faces": {"bonds_to_insulator_anions": 2.125, "bonds_to_insulator_cations": 0.0, "bonds_along_the_face": 0.0, "share_with_under_four_bonds": 0.0}, "largest_force_left_ev_angstrom": 0.118, "quench_ps": 13.8, "structure_from_learned_potential": {"lattice_angstrom": [[11.229, 0.0, 0.0], [0.0, 11.229, 0.0], [0.0, 0.0, 33.564]], "sites_fractional": [["Ge", 0.0197, 0.0368, 0.4349], ["Ge", 0.247, 0.228, 0.4196], ["Ge", 0.9881, 0.4829, 0.4203], ["Ge", 0.258, 0.7798, 0.4115], ["Ge", 0.4791, 0.9762, 0.4141], ["Ge", 0.7781, 0.2757, 0.4107], ["Ge", 0.5228, 0.5275, 0.415], ["Ge", 0.7272, 0.7327, 0.4067], ["Ge", 0.3736, 0.1216, 0.3738], ["Ge", 0.3677, 0.6242, 0.3754], ["Ge", 0.8862, 0.1173, 0.3777], ["Ge", 0.8822, 0.6199, 0.3743], ["Si", 0.1306, 0.3722, 0.3796], ["Si", 0.1146, 0.8977, 0.3769], ["Si", 0.6283, 0.3829, 0.3741], ["Si", 0.6211, 0.8786, 0.3709], ["Si", 0.2462, 0.9989, 0.334], ["Si", 0.2467, 0.4951, 0.3361], ["Si", 0.7527, 0.0016, 0.3352], ["Si", 0.7524, 0.5003, 0.3336], ["Ge", 0.0059, 0.2506, 0.3361], ["Ge", 0.0063, 0.7568, 0.3359], ["Ge", 0.5026, 0.2526, 0.3355], ["Ge", 0.4958, 0.749, 0.3333], ["Ge", 0.1264, 0.1236, 0.2927], ["Ge", 0.3736, 0.3764, 0.2927], ["Ge", 0.1264, 0.6236, 0.2927], ["Ge", 0.3736, 0.8764, 0.2927], ["Ge", 0.6264, 0.1236, 0.2927], ["Ge", 0.8736, 0.3764, 0.2927], ["Ge", 0.6264, 0.6236, 0.2927], ["Ge", 0.8736, 0.8764, 0.2927], ["Ge", 0.0014, 0.9986, 0.25], ["Ge", 0.2486, 0.2514, 0.25], ["Ge", 0.0014, 0.4986, 0.25], ["Ge", 0.2486, 0.7514, 0.25], ["Ge", 0.5014, 0.9986, 0.25], ["Ge", 0.7486, 0.2514, 0.25], ["Ge", 0.5014, 0.4986, 0.25], ["Ge", 0.7486, 0.7514, 0.25], ["Ge", 0.3736, 0.1236, 0.2082], ["Ge", 0.3736, 0.6236, 0.2082], ["Ge", 0.8736, 0.1236, 0.2082], ["Ge", 0.8736, 0.6236, 0.2082], ["Si", 0.1264, 0.3764, 0.2082], ["Si", 0.1264, 0.8764, 0.2082], ["Si", 0.6264, 0.3764, 0.2082], ["Si", 0.6264, 0.8764, 0.2082], ["Si", 0.2486, 0.9986, 0.1673], ["Si", 0.2486, 0.4986, 0.1673], ["Si", 0.7486, 0.9986, 0.1673], ["Si", 0.7486, 0.4986, 0.1673], ["Ge", 0.0014, 0.2514, 0.1673], ["Ge", 0.0014, 0.7514, 0.1673], ["Ge", 0.5014, 0.2514, 0.1673], ["Ge", 0.5014, 0.7514, 0.1673], ["Ge", 0.1264, 0.1236, 0.1255], ["Ge", 0.3736, 0.3764, 0.1255], ["Ge", 0.1264, 0.6236, 0.1255], ["Ge", 0.3736, 0.8764, 0.1255], ["Ge", 0.6264, 0.1236, 0.1255], ["Ge", 0.8736, 0.3764, 0.1255], ["Ge", 0.6264, 0.6236, 0.1255], ["Ge", 0.8736, 0.8764, 0.1255], ["Ge", 0.001, 0.998, 0.0816], ["Ge", 0.2492, 0.2498, 0.0822], ["Ge", 0.0011, 0.4964, 0.08], ["Ge", 0.2505, 0.7487, 0.0806], ["Ge", 0.503, 0.9941, 0.081], ["Ge", 0.7472, 0.2502, 0.0821], ["Ge", 0.5035, 0.4953, 0.0856], ["Ge", 0.7465, 0.7487, 0.0815], ["Ge", 0.3615, 0.1072, 0.0406], ["Ge", 0.3723, 0.6058, 0.0422], ["Ge", 0.8648, 0.115, 0.039], ["Ge", 0.8581, 0.6101, 0.0384], ["Si", 0.1348, 0.3786, 0.0385], ["Si", 0.1296, 0.8776, 0.039], ["Si", 0.6357, 0.3914, 0.044], ["Si", 0.6286, 0.8733, 0.0374], ["Si", 0.2119, 0.0236, 0.994], ["Si", 0.2884, 0.464, 0.9948], ["Si", 0.7811, 0.9594, 0.995], ["Si", 0.7432, 0.5674, 0.9769], ["Ge", 0.0111, 0.2369, 0.0037], ["Ge", 0.9884, 0.7525, 0.0045], ["Ge", 0.4908, 0.261, 0.015], ["Ge", 0.5065, 0.7232, 0.0026], ["O", 0.6867, 0.4167, 0.6993], ["O", 0.1423, 0.0215, 0.6107], ["O", 0.6278, 0.4681, 0.6072], ["O", 0.5819, 0.7394, 0.5811], ["O", 0.48, 0.1763, 0.6516], ["O", 0.7241, 0.7534, 0.5176], ["Si", 0.2528, 0.448, 0.7294], ["Si", 0.6008, 0.1507, 0.626], ["Ta", 0.8689, 0.2, 0.6705], ["O", 0.3695, 0.6175, 0.8804], ["O", 0.1226, 0.4374, 0.7511], ["O", 0.1933, 0.0178, 0.7067], ["O", 0.5815, 0.5755, 0.7556], ["Ta", 0.5941, 0.3862, 0.5551], ["O", 0.0251, 0.2289, 0.6476], ["O", 0.9936, 0.4878, 0.9107], ["O", 0.5229, 0.03, 0.4605], ["Si", 0.9627, 0.6232, 0.926], ["O", 0.8258, 0.6229, 0.9421], ["Si", 0.717, 0.1619, 0.8671], ["O", 0.5633, 0.7025, 0.8715], ["O", 0.9773, 0.2528, 0.8844], ["Si", 0.8982, 0.8355, 0.8726], ["O", 0.602, 0.2509, 0.5912], ["O", 0.5337, 0.4797, 0.8379], ["Ta", 0.9809, 0.871, 0.7817], ["O", 0.3446, 0.5287, 0.754], ["O", 0.6233, 0.2649, 0.8534], ["O", 0.8741, 0.4486, 0.7729], ["O", 0.3441, 0.9283, 0.5841], ["O", 0.3753, 0.091, 0.5226], ["O", 0.8171, 0.3317, 0.6379], ["O", 0.894, 0.8565, 0.7318], ["O", 0.6585, 0.3653, 0.7837], ["O", 0.3342, 0.8783, 0.8845], ["O", 0.6691, 0.64, 0.6647], ["Si", 0.4774, 0.6091, 0.8478], ["O", 0.7143, 0.1376, 0.6556], ["Si", 0.3549, 0.2359, 0.6374], ["O", 0.2579, 0.9787, 0.9511], ["O", 0.337, 0.2792, 0.4598], ["O", 0.3878, 0.0988, 0.8526], ["Ta", 0.5033, 0.8899, 0.5875], ["O", 0.8732, 0.3819, 0.4341], ["Si", 0.9004, 0.6714, 0.6162], ["O", 0.1118, 0.1242, 0.9852], ["O", 0.8978, 0.2181, 0.5388], ["O", 0.0077, 0.9101, 0.4688], ["O", 0.195, 0.9351, 0.523], ["O", 0.8014, 0.656, 0.5816], ["O", 0.3166, 0.186, 0.5942], ["Si", 0.4456, 0.6274, 0.7613], ["O", 0.7995, 0.8237, 0.4426], ["O", 0.1101, 0.7886, 0.7772], ["O", 0.9514, 0.1381, 0.4743], ["O", 0.3504, 0.182, 0.9256], ["O", 0.6264, 0.5481, 0.5379], ["Ta", 0.7359, 0.4749, 0.6477], ["O", 0.7697, 0.8423, 0.8937], ["O", 0.3659, 0.3791, 0.6347], ["Si", 0.3759, 0.3953, 0.4857], ["Si", 0.3137, 0.5101, 0.6451], ["O", 0.0182, 0.2557, 0.8076], ["O", 0.7218, 0.1978, 0.4525], ["Si", 0.5657, 0.3506, 0.8197], ["O", 0.9707, 0.7227, 0.8908], ["O", 0.4063, 0.7389, 0.9609], ["Si", 0.3472, 0.2131, 0.8266], ["O", 0.9493, 0.3095, 0.9612], ["O", 0.4749, 0.8399, 0.6441], ["Ta", 0.2394, 0.1627, 0.7332], ["Ta", 0.2519, 0.062, 0.5614], ["O", 0.4367, 0.7273, 0.7266], ["Ta", 0.9919, 0.3342, 0.7615], ["Si", 0.0181, 0.2056, 0.5123], ["Ta", 0.3181, 0.3436, 0.9156], ["O", 0.0845, 0.5027, 0.547], ["O", 0.4245, 0.5984, 0.6549], ["O", 0.034, 0.6747, 0.5996], ["Si", 0.678, 0.9382, 0.9116], ["O", 0.0225, 0.0254, 0.7995], ["O", 0.3008, 0.3159, 0.8589], ["Ta", 0.1042, 0.0811, 0.6595], ["O", 0.6098, 0.127, 0.5223], ["Si", 0.1135, 0.4621, 0.5016], ["Ta", 0.7207, 0.4829, 0.7486], ["Ta", 0.2925, 0.0412, 0.8973], ["Ta", 0.9926, 0.1182, 0.8485], ["O", 0.4699, 0.4731, 0.4604], ["Ta", 0.128, 0.8011, 0.5048], ["O", 0.4361, 0.6716, 0.8063], ["O", 0.266, 0.1601, 0.7895], ["O", 0.0718, 0.3272, 0.4942], ["O", 0.8004, 0.997, 0.5124], ["O", 0.7145, 0.4342, 0.9583], ["O", 0.0419, 0.5384, 0.4672], ["O", 0.1608, 0.1096, 0.4403], ["O", 0.1543, 0.3189, 0.9242], ["O", 0.5774, 0.2122, 0.9713], ["O", 0.8848, 0.5536, 0.6438], ["O", 0.8756, 0.2676, 0.7215], ["O", 0.9683, 0.7641, 0.5222], ["O", 0.0881, 0.2117, 0.7308], ["O", 0.1964, 0.7393, 0.4583], ["O", 0.8234, 0.1376, 0.837], ["Si", 0.5028, 0.0397, 0.508], ["O", 0.618, 0.6363, 0.9776], ["O", 0.313, 0.3162, 0.7275], ["O", 0.2531, 0.1894, 0.6685], ["O", 0.5916, 0.0215, 0.6034], ["O", 0.4468, 0.3657, 0.5274], ["O", 0.7528, 0.2248, 0.9094], ["O", 0.6287, 0.6341, 0.4316], ["O", 0.2315, 0.5001, 0.6849], ["O", 0.3787, 0.3476, 0.9876], ["O", 0.7096, 0.3313, 0.5217], ["O", 0.4524, 0.2803, 0.8025], ["O", 0.9552, 0.9693, 0.8758], ["Ta", 0.435, 0.7625, 0.9066], ["O", 0.7291, 0.0002, 0.9521], ["O", 0.8711, 0.7806, 0.6469], ["Si", 0.0139, 0.345, 0.9196], ["O", 0.2788, 0.4926, 0.9476], ["O", 0.887, 0.8651, 0.9851], ["Ta", 0.5216, 0.7221, 0.6776], ["O", 0.524, 0.9144, 0.531], ["O", 0.0463, 0.6707, 0.9625], ["O", 0.8892, 0.8098, 0.8246], ["O", 0.2364, 0.5573, 0.6074], ["O", 0.3808, 0.8626, 0.4293], ["O", 0.1544, 0.0856, 0.8733], ["Ta", 0.6315, 0.3155, 0.9332], ["Si", 0.1393, 0.6063, 0.576], ["O", 0.5531, 0.8783, 0.9221], ["O", 0.1964, 0.6996, 0.5442], ["O", 0.6493, 0.8316, 0.7025], ["O", 0.1237, 0.1472, 0.5374], ["Si", 0.6812, 0.6706, 0.5548], ["O", 0.9445, 0.0423, 0.675], ["O", 0.4929, 0.3818, 0.9126], ["Ta", 0.8446, 0.8483, 0.4953], ["Ta", 0.7971, 0.7641, 0.6984], ["Ta", 0.7646, 0.1694, 0.5054], ["O", 0.65, 0.0403, 0.8784], ["O", 0.805, 0.6247, 0.7287], ["O", 0.2562, 0.4721, 0.4944]]}, "structure_after_r2scan": {"lattice_angstrom": [[11.229, 0.0, 0.0], [0.0, 11.229, 0.0], [0.0, 0.0, 33.564]], "sites_fractional": [["Ge", 0.0229, 0.0366, 0.4321], ["Ge", 0.2458, 0.2312, 0.4201], ["Ge", 0.9876, 0.4855, 0.4197], ["Ge", 0.2649, 0.7813, 0.4123], ["Ge", 0.4817, 0.9769, 0.4144], ["Ge", 0.7785, 0.282, 0.411], ["Ge", 0.5239, 0.5288, 0.4146], ["Ge", 0.727, 0.7334, 0.4091], ["Ge", 0.3755, 0.1245, 0.3751], ["Ge", 0.3691, 0.6254, 0.3759], ["Ge", 0.8833, 0.1221, 0.3789], ["Ge", 0.8821, 0.6247, 0.3754], ["Si", 0.1307, 0.3744, 0.3799], ["Si", 0.1206, 0.8977, 0.3781], ["Si", 0.6293, 0.3855, 0.3745], ["Si", 0.6241, 0.8793, 0.3722], ["Si", 0.2488, 0.0014, 0.3341], ["Si", 0.248, 0.4966, 0.3357], ["Si", 0.7539, 0.0024, 0.3351], ["Si", 0.7539, 0.5027, 0.3337], ["Ge", 0.0066, 0.2509, 0.336], ["Ge", 0.0078, 0.7593, 0.3359], ["Ge", 0.5043, 0.2541, 0.3352], ["Ge", 0.498, 0.7505, 0.3335], ["Ge", 0.1264, 0.1236, 0.2927], ["Ge", 0.3736, 0.3764, 0.2927], ["Ge", 0.1264, 0.6236, 0.2927], ["Ge", 0.3736, 0.8764, 0.2927], ["Ge", 0.6264, 0.1236, 0.2927], ["Ge", 0.8736, 0.3764, 0.2927], ["Ge", 0.6264, 0.6236, 0.2927], ["Ge", 0.8736, 0.8764, 0.2927], ["Ge", 0.0014, 0.9986, 0.25], ["Ge", 0.2486, 0.2514, 0.25], ["Ge", 0.0014, 0.4986, 0.25], ["Ge", 0.2486, 0.7514, 0.25], ["Ge", 0.5014, 0.9986, 0.25], ["Ge", 0.7486, 0.2514, 0.25], ["Ge", 0.5014, 0.4986, 0.25], ["Ge", 0.7486, 0.7514, 0.25], ["Ge", 0.3736, 0.1236, 0.2082], ["Ge", 0.3736, 0.6236, 0.2082], ["Ge", 0.8736, 0.1236, 0.2082], ["Ge", 0.8736, 0.6236, 0.2082], ["Si", 0.1264, 0.3764, 0.2082], ["Si", 0.1264, 0.8764, 0.2082], ["Si", 0.6264, 0.3764, 0.2082], ["Si", 0.6264, 0.8764, 0.2082], ["Si", 0.2486, 0.9986, 0.1673], ["Si", 0.2486, 0.4986, 0.1673], ["Si", 0.7486, 0.9986, 0.1673], ["Si", 0.7486, 0.4986, 0.1673], ["Ge", 0.0014, 0.2514, 0.1673], ["Ge", 0.0014, 0.7514, 0.1673], ["Ge", 0.5014, 0.2514, 0.1673], ["Ge", 0.5014, 0.7514, 0.1673], ["Ge", 0.1264, 0.1236, 0.1255], ["Ge", 0.3736, 0.3764, 0.1255], ["Ge", 0.1264, 0.6236, 0.1255], ["Ge", 0.3736, 0.8764, 0.1255], ["Ge", 0.6264, 0.1236, 0.1255], ["Ge", 0.8736, 0.3764, 0.1255], ["Ge", 0.6264, 0.6236, 0.1255], ["Ge", 0.8736, 0.8764, 0.1255], ["Ge", 0.9988, 0.0012, 0.0813], ["Ge", 0.2495, 0.251, 0.0825], ["Ge", 0.999, 0.499, 0.0808], ["Ge", 0.2479, 0.7529, 0.0815], ["Ge", 0.5004, 0.9975, 0.0818], ["Ge", 0.7447, 0.2527, 0.0826], ["Ge", 0.5024, 0.4965, 0.0856], ["Ge", 0.7457, 0.7496, 0.0817], ["Ge", 0.3676, 0.1156, 0.0396], ["Ge", 0.3714, 0.6134, 0.0431], ["Ge", 0.8636, 0.1224, 0.0382], ["Ge", 0.8606, 0.6156, 0.0382], ["Si", 0.1338, 0.3833, 0.0397], ["Si", 0.1311, 0.8845, 0.0387], ["Si", 0.6424, 0.3999, 0.0438], ["Si", 0.6274, 0.8787, 0.0386], ["Si", 0.2147, 0.0344, 0.9957], ["Si", 0.288, 0.4705, 0.9976], ["Si", 0.7776, 0.9656, 0.9962], ["Si", 0.7429, 0.5759, 0.9785], ["Ge", 0.0118, 0.2455, 0.0041], ["Ge", 0.9885, 0.7615, 0.0051], ["Ge", 0.4963, 0.2721, 0.016], ["Ge", 0.5063, 0.7306, 0.0043], ["O", 0.6969, 0.4325, 0.6973], ["O", 0.1558, 0.0327, 0.6102], ["O", 0.6231, 0.4632, 0.6097], ["O", 0.5877, 0.7451, 0.5882], ["O", 0.4935, 0.1966, 0.652], ["O", 0.7486, 0.7603, 0.5318], ["Si", 0.2425, 0.4675, 0.728], ["Si", 0.6083, 0.1641, 0.6243], ["Ta", 0.8857, 0.2252, 0.6647], ["O", 0.3584, 0.6335, 0.8797], ["O", 0.1125, 0.4535, 0.7489], ["O", 0.2019, 0.0356, 0.706], ["O", 0.5518, 0.5642, 0.7505], ["Ta", 0.5954, 0.3921, 0.5534], ["O", 0.0461, 0.2492, 0.6453], ["O", 0.9817, 0.5022, 0.9104], ["O", 0.5326, 0.0297, 0.4606], ["Si", 0.955, 0.6385, 0.9258], ["O", 0.8203, 0.6394, 0.9436], ["Si", 0.7181, 0.1776, 0.87], ["O", 0.5546, 0.7151, 0.8726], ["O", 0.9734, 0.2675, 0.8836], ["Si", 0.8907, 0.8511, 0.8712], ["O", 0.6032, 0.255, 0.5875], ["O", 0.5229, 0.4937, 0.8397], ["Ta", 0.9759, 0.8835, 0.7797], ["O", 0.3157, 0.5648, 0.7526], ["O", 0.6274, 0.2923, 0.8605], ["O", 0.8701, 0.4603, 0.7664], ["O", 0.3517, 0.9374, 0.5827], ["O", 0.3871, 0.0962, 0.5225], ["O", 0.8458, 0.3739, 0.6367], ["O", 0.8956, 0.8611, 0.7284], ["O", 0.6671, 0.3895, 0.7893], ["O", 0.3234, 0.8914, 0.8854], ["O", 0.6585, 0.6505, 0.6661], ["Si", 0.4686, 0.6245, 0.8481], ["O", 0.7309, 0.1673, 0.6495], ["Si", 0.3665, 0.2514, 0.6368], ["O", 0.2608, 0.9919, 0.9523], ["O", 0.3331, 0.2829, 0.4612], ["O", 0.3864, 0.11, 0.8546], ["Ta", 0.5096, 0.8989, 0.5885], ["O", 0.8741, 0.3857, 0.4354], ["Si", 0.9038, 0.6871, 0.623], ["O", 0.1146, 0.1343, 0.9862], ["O", 0.9048, 0.2285, 0.5404], ["O", 0.0069, 0.9146, 0.4697], ["O", 0.1995, 0.9479, 0.5233], ["O", 0.7938, 0.6263, 0.5954], ["O", 0.3291, 0.1957, 0.5944], ["Si", 0.4333, 0.6422, 0.7602], ["O", 0.7882, 0.8136, 0.4503], ["O", 0.1068, 0.8039, 0.7782], ["O", 0.9527, 0.1444, 0.476], ["O", 0.3429, 0.1987, 0.9263], ["O", 0.6294, 0.5577, 0.5417], ["Ta", 0.7385, 0.4993, 0.6457], ["O", 0.7611, 0.8585, 0.8917], ["O", 0.373, 0.3947, 0.6339], ["Si", 0.375, 0.4008, 0.4852], ["Si", 0.3123, 0.5222, 0.6441], ["O", 0.0105, 0.2685, 0.8062], ["O", 0.7253, 0.2038, 0.4535], ["Si", 0.5693, 0.3683, 0.8229], ["O", 0.9606, 0.7381, 0.8905], ["O", 0.4074, 0.7485, 0.962], ["Si", 0.3537, 0.2247, 0.8276], ["O", 0.9536, 0.3205, 0.9613], ["O", 0.4651, 0.8586, 0.6455], ["Ta", 0.2488, 0.1811, 0.7333], ["Ta", 0.2617, 0.0735, 0.5602], ["O", 0.4377, 0.7518, 0.7283], ["Ta", 0.9877, 0.3454, 0.7591], ["Si", 0.023, 0.2139, 0.5125], ["Ta", 0.3171, 0.3598, 0.9156], ["O", 0.084, 0.5147, 0.5457], ["O", 0.4159, 0.6159, 0.6566], ["O", 0.0301, 0.6729, 0.6022], ["Si", 0.6706, 0.9519, 0.9117], ["O", 0.0141, 0.0377, 0.7987], ["O", 0.3066, 0.3299, 0.8581], ["Ta", 0.1181, 0.0972, 0.6582], ["O", 0.6195, 0.1325, 0.5222], ["Si", 0.1145, 0.4713, 0.5004], ["Ta", 0.7106, 0.5003, 0.7476], ["Ta", 0.2863, 0.055, 0.898], ["Ta", 0.9881, 0.1333, 0.8475], ["O", 0.4717, 0.4751, 0.4603], ["Ta", 0.1329, 0.813, 0.5047], ["O", 0.4355, 0.6848, 0.8056], ["O", 0.2743, 0.1747, 0.7896], ["O", 0.0742, 0.3359, 0.4941], ["O", 0.8063, 0.0038, 0.5147], ["O", 0.7177, 0.4445, 0.9578], ["O", 0.0424, 0.5456, 0.4662], ["O", 0.1588, 0.1157, 0.442], ["O", 0.1516, 0.3417, 0.921], ["O", 0.5758, 0.2303, 0.9696], ["O", 0.8826, 0.6056, 0.6634], ["O", 0.8836, 0.2742, 0.7173], ["O", 0.9787, 0.7723, 0.525], ["O", 0.0966, 0.2258, 0.731], ["O", 0.2003, 0.7442, 0.4596], ["O", 0.8172, 0.1534, 0.8373], ["Si", 0.5151, 0.0436, 0.5078], ["O", 0.6159, 0.6413, 0.9801], ["O", 0.312, 0.3405, 0.7301], ["O", 0.2682, 0.2065, 0.6694], ["O", 0.5967, 0.0295, 0.6064], ["O", 0.4467, 0.3728, 0.5272], ["O", 0.7585, 0.2316, 0.9127], ["O", 0.626, 0.6361, 0.4331], ["O", 0.2239, 0.5071, 0.6821], ["O", 0.3771, 0.3552, 0.9916], ["O", 0.7146, 0.3411, 0.5211], ["O", 0.4674, 0.2832, 0.805], ["O", 0.9487, 0.9846, 0.8753], ["Ta", 0.426, 0.7761, 0.9076], ["O", 0.7235, 0.0054, 0.9533], ["O", 0.8619, 0.8125, 0.6418], ["Si", 0.0099, 0.3605, 0.9188], ["O", 0.2796, 0.503, 0.9507], ["O", 0.8836, 0.8723, 0.9866], ["Ta", 0.515, 0.7408, 0.6782], ["O", 0.5366, 0.9204, 0.5327], ["O", 0.0424, 0.6837, 0.9615], ["O", 0.8841, 0.8253, 0.8231], ["O", 0.2368, 0.566, 0.6059], ["O", 0.384, 0.866, 0.4321], ["O", 0.1482, 0.1001, 0.8736], ["Ta", 0.6317, 0.3305, 0.9313], ["Si", 0.1377, 0.6159, 0.5753], ["O", 0.5441, 0.8935, 0.9213], ["O", 0.1968, 0.7149, 0.5466], ["O", 0.6527, 0.8481, 0.6982], ["O", 0.132, 0.1603, 0.5379], ["Si", 0.6865, 0.6721, 0.5629], ["O", 0.9558, 0.0648, 0.6706], ["O", 0.488, 0.4018, 0.9152], ["Ta", 0.8511, 0.8541, 0.4991], ["Ta", 0.7955, 0.7695, 0.6955], ["Ta", 0.7749, 0.177, 0.5054], ["O", 0.6438, 0.0593, 0.8802], ["O", 0.7732, 0.6538, 0.7375], ["O", 0.2578, 0.481, 0.4946]]}, "definitions": "The barrier for holes is the channel's valence edge less the insulator's, and that for electrons is the insulator's conduction edge less the channel's. By our own rule, the glass's valence edge passes over one filled level for every 20 anions, which in oxides usually puts it 0.2 to 0.7 eV under the highest, and with nitrogen can put it further. Its conduction edge passes over up to as many empty levels that are spread over fewer than ten atoms.", "run_times": ["r²SCAN and HSE06 on the channel's crystal in our DFT code (8 atoms): 227 s on 16 vCPUs (AMD EPYC).", "melt, quench and vibrations of the glass with PET-MAD, 6 runs (104 atoms): 1,718 to 2,191 s each on 4 vCPUs (AMD EPYC).", "r²SCAN relaxation of the glass in our DFT code, 6 runs (104 atoms): 182 to 539 s each on 16 vCPUs (AMD EPYC, Intel Xeon).", "levels of the glass in our DFT code, once with HSE06 and twice with dielectric-dependent PBE0, 6 runs (104 atoms): 229 to 577 s each on 16 vCPUs (AMD EPYC, Intel Xeon).", "melt and quench of the insulator on the channel with PET-MAD, 10 runs (234 atoms): 808 to 2,080 s each on 16 vCPUs (AMD EPYC).", "r²SCAN relaxation of the stack in our DFT code, 10 runs (234 atoms): 269 to 484 s each on 16 vCPUs (AMD EPYC, Intel Xeon)."]}